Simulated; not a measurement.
{"formula": "Pb2Cu(AsO4)2", "space_group": "C2/m", "property": "Bader charges", "method": {"name": "r²SCAN+U (U = 3 eV on Cu), with Bader's analysis of the density", "program": "our DFT code", "known_error": "In our tests on over 100 crystals, our DFT code's and VASP's mean charges of an element differed by 0.01 e in the median, and by about 0.3 e at most, in perchlorates, where our DFT code's match a calculation with all the electrons."}, "notes": ["A Bader charge is not an oxidation state: in a salt it's usually smaller, and in an alloy it also counts how the atoms share the space.", "Our own script averages the atoms' charges, and gives any maximum of the density on a bond between two like atoms of a non-metal or metalloid to those atoms.", "The values leave out spin–orbit coupling.", "The remaining notes are on the crystal's structure and ground state.", "In our tests on ten oxides and oxychlorides of divalent Cu, the gap in r²SCAN with a U missed measured ones by 0.4 eV on average, and was from 1.0 too narrow to 0.4 too wide.", "r²SCAN+U can choose the wrong magnetic order, or give one to a crystal that really has none.", "Where Cu is beyond divalent, the gap and the moments can be false: r²SCAN with a U gave both to LaCuO₃, whose films are paramagnetic metals (Wang et al., arXiv:2504.07369, 2025)."], "structure": {"cell": {"a": 11.833, "b": 5.283, "c": 6.879, "beta": 106.75}, "sites": [["Pb", "4i", 0.3396, 0, 0.2828], ["Cu", "2a", 0, 0, 0], ["As", "4i", 0.3554, 0, 0.7955], ["O", "4i", 0.2159, 0, 0.6451], ["O", "4i", 0.4497, 0, 0.6527], ["O", "8j", 0.1252, 0.2466, 0.0444]], "relaxed_in": "r²SCAN+U (U = 3 eV on Cu)", "starting_structure": "a calculated one, made by putting other elements into a structure from the Materials Project or the Crystallography Open Database and relaxing it with the learned potential PET-OMat"}, "values": {"mean_charges_e": {"Pb": 1.51, "Cu": 1.25, "As": 2.78, "O": -1.23}, "mean_basin_volumes_Å3": {"Pb": 22.2, "Cu": 13.5, "As": 7.8, "O": 15.7}}, "ground_state": {"method": "r²SCAN+U", "program": "our DFT code", "energy_above_hull_meV_per_atom": 17, "magnetic_order": "antiferromagnetic"}, "notes_on_the_results": {"notes": ["The basins leave out 3% of the cell, where the density is under 0.001 electrons per bohr³."]}, "run_times": {"this_property": ["Our DFT code, r²SCAN+U single point with Bader charges (26 atoms, 120 k-points, spin-polarised): 83 s on 16 vCPUs (Intel Xeon)."]}}